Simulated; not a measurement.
{"formula": "YAuGa6", "space_group": "P4/mmm", "property": "Mössbauer parameters", "of": {"nucleus": "197Au"}, "method": {"name": "r²SCAN", "program": "dft", "known_error": "Those of linear gold(I) were 11 to 38% too small, and those of square-planar gold(III) up to 1.9 mm/s off, most of all where the measured one is near zero."}, "notes": ["Spin–orbit coupling is left out, which can move the gradients at and beside Au. In our tests it moved some heavy elements' by next to nothing, and Bi's in Bi₂Se₃ by over half.", "The line was fitted to shifts from −1.47 to +2.45 mm/s, so one outside that range may be further off."], "structure": {"cell": {"a": 4.463, "c": 7.675}, "sites": [["Y", "1a", 0, 0, 0], ["Au", "1b", 0, 0, 0.5], ["Ga", "2h", 0.5, 0.5, 0.1551], ["Ga", "4i", 0, 0.5, 0.3195]], "relaxed_in": "r²SCAN", "starting_structure": "a calculated one from the Alexandria database"}, "values": {"sites": {"Au": {"isomer_shift_mm_per_s": null, "quadrupole_splitting_mm_per_s": 1.08, "Vzz_1e21_V_per_m2": 10.2, "asymmetry": 0, "Vzz_axis": "along c"}}}, "ground_state": {"method": "r²SCAN", "program": "dft", "energy_above_hull_meV_per_atom": 48, "magnetic_order": "none"}, "notes_on_the_results": {"notes": ["The parameters are for atoms at rest. Velocities are for the γ ray of 77.3 keV. The splitting has the sign of eQVzz, for the ground level's tabulated quadrupole moment Q of +547 mb (Stone, IAEA, INDC(NDS)-0833, 2021).", "At Au the isomer shift comes out as +3.47 mm/s.", "By Löwdin's projections in the DFT code, Au's d orbitals hold 9.50 electrons, and dxy + dx²−y² − (dxz + dyz)/2 − dz² is −0.02, with z along the axis of Vzz. These counts move charge from anions to cations, so they compare only between sites with like neighbours, and to about 0.03 electron. A positive imbalance makes Vzz more positive, but uneven p orbitals, which aren't counted, often outweigh it.", "The isomer shift is against a source in Pt, from the density at the nucleus by a straight line that is fitted to the measured shifts of 12 sites. It misses those by nearly a fifth of their range, so the shift isn't given as a value."]}, "run_times": {"this_property": ["r²SCAN single point with electric field gradients (8 atoms, 2,592 k-points): 68 s on 4 vCPUs (Intel Xeon).", "r²SCAN single point with electric field gradients on a coarser k-mesh as a check (8 atoms, 1,210 k-points): 29 s on 4 vCPUs (Intel Xeon).", "r²SCAN single point (8 atoms, 576 k-points): 27 s on 4 vCPUs (AMD EPYC).", "Together these used 8.3 vCPU-minutes."]}}